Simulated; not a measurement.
{"formula": "Y3InO", "space_group": "Pm-3m", "property": "surface energy and work function", "of": {"face": "(1 1 0)", "terminations": ["2 Y, with YInO at 1.69 Å beneath it as cut", "YInO, with 2 Y at 1.69 Å beneath it as cut"]}, "method": {"name": "r²SCAN on a slab", "program": "dft", "known_error": "In our r²SCAN tests, work functions were 0.2 eV too low on average and up to 0.7 (37 faces of 16 crystals), and five elements' mean surface energies within 21% of measurement; compounds' are untested."}, "notes": ["The surface stress is rough: in our test on one face of a metal, it went from 0.8 to 1.9 N/m with the mesh and the thickness.", "The cut breaks 18.6 Y–In (3.37 Å), 18.6 Y–Y (3.37 Å) and 6.2 Y–O (2.39 Å) bonds per nm², for the two new faces together.", "The slab's two sides differ, so its energy and stress are their means, and any pair of numbers is in the order of the terminations.", "The slab is bare and stoichiometric. A learned potential (PET-OMat) chose its cut and starting positions, from which r²SCAN relaxed it, with its middle held. A reconstruction may have been missed, and no other thickness was tried."], "values": {"mean_surface_energy_J_per_m2": 1.26, "work_function_eV": [2.93, 3.04], "mean_tensile_surface_stress_averaged_over_directions_N_per_m": 1.4, "outer_atoms_move_out_from_slab_middle_A": [{"Y": 0.07}, {"Y": 0.2, "In": -0.17, "O": -0.16}]}, "structure": {"cell": {"a": 4.771}, "sites": [["Y", "3c", 0, 0.5, 0.5], ["In", "1a", 0, 0, 0], ["O", "1b", 0.5, 0.5, 0.5]], "relaxed_in": "r²SCAN", "starting_structure": "a calculated one, made by putting other elements into a structure from the Materials Project or the Crystallography Open Database and relaxing it with the learned potential PET-OMat", "slab": {"atoms": 25, "thickness_A": 16.9, "surface_cell": {"a": 4.77, "b": 6.75, "gamma": 90.0}}}, "ground_state": {"method": "r²SCAN", "program": "dft", "energy_above_hull_meV_per_atom": 14, "magnetic_order": "none"}, "notes_on_the_results": {"notes": ["Another cut of this face gives 1.19 J/m²."]}, "run_times": {"this_property": ["The learned potential PET-OMat, first guess at the structure, which DFT may not use (5 atoms): 8 s on 4 vCPUs (AMD EPYC).", "The learned potential PET-OMat, screening and relaxations of candidate slabs, 3 runs (at most 112 atoms): from 27 s (1 face) to 2.2 min (7 faces) on 16 vCPUs, summing to 3.3 min.", "r²SCAN relaxation in a fixed cell, 5 runs (cell with vacuum): from 17 s (15 atoms, 64 k-points, 4 steps) to 2.0 min (60 atoms, 24 k-points, 5 steps) on 16 vCPUs (AMD EPYC), summing to 4.6 min.", "r²SCAN single point, 4 runs: from 9 s (5 atoms, 2,016 k-points) to 38 s (5 atoms, 1,944 k-points) on 4 vCPUs (AMD EPYC), summing to 1.8 min.", "r²SCAN single point, 6 runs: from 21 s (10 atoms, 1,080 k-points) to 1.7 min (60 atoms, 45 k-points, cell with vacuum) on 16 vCPUs, summing to 5.1 min.", "Together these used 3.6 vCPU-hours.", "These runs were for 5 cuts of its faces together."]}}